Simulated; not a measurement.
{"formula": "Zr3RhCu2", "space_group": "P4/mmm", "property": "relaxed structure and formation energy", "method": {"name": "r²SCAN", "program": "dft", "known_error": "On alloys and other crystals with few anions or none in our tests, it missed measured formation enthalpies by 0.05 eV per atom and volumes by 1.5% on average. Its competing phases and elements may have used any of our builds. Put on one zero, their energies agreed within 0.13 meV per atom in nine of ten, but about one magnetic run in fifty ended in another state."}, "notes": ["A learned potential took the relaxation's first steps, and DFT finished it. No distortion of lower symmetry was looked for, except any that an order of spins or orbitals brings, so the crystal may be unstable against one.", "The hull is built from a list of measured and predicted phases of these elements, in the same method. Most of those were relaxed by a learned potential and then loosely by DFT, which in a few left the potential's cell as it was.", "In our tests the cohesive energies of 22 transition metals missed by 0.4 eV per atom on average, and a compound carries its elements' errors in proportion.", "The states at the Fermi level are averaged over about 0.1 eV.", "A label such as Zr1 counts that element's sites, in the structure's order.", "The formation energy is relative to ω-Zr (lower in r²SCAN than its usual form), fcc Rh and fcc Cu.", "Our list of phases has no other structure of this formula, so none was compared.", "r²SCAN can give a metal moments that are too large, or that the real one lacks, and can choose the wrong order."], "caution": "Some of these results are doubtful; see the notes after them.", "values": {"formation_energy_eV_per_atom": -0.346, "energy_above_hull_meV_per_atom": 64, "cohesive_energy_eV_per_atom": 5.4, "band_gap_eV": 0.0, "states_at_fermi_level_per_eV_per_atom": 0.77, "unenhanced_sommerfeld_coefficient_mJ_per_K2_per_mol_of_atoms": 1.81, "density_g_per_cm3": 8.01, "volume_Å3_per_atom": 17.41, "magnetic_order": "ferromagnetic", "kind_of_order_is_decided_in_this_method": false, "net_moment_μB_per_formula_unit": 0.87, "dimensions_of_bonding": 3, "is_polar": false, "nearest_neighbours_Å": {"Zr–Cu": 2.8, "Zr–Rh": 2.83}, "neighbours": {"Zr1": "8 Cu at 2.85 Å and 6 Zr (2 at 3.17 and 4 at 3.31 Å)", "Zr2": "4 Cu at 2.80 Å, 4 Rh at 2.83 Å and 6 Zr (1 at 3.17, 1 at 3.20 and 4 at 3.31 Å)", "Rh": "8 Zr at 2.83 Å, 2 Cu at 3.13 Å and 4 Rh at 3.31 Å", "Cu": "8 Zr (4 at 2.80 and 4 at 2.85 Å), 1 Rh at 3.13 Å and 5 Cu (1 at 3.26 and 4 at 3.31 Å)"}, "lowest_mixture_of_other_formulas": [{"formula": "Zr2RhCu", "space_group": "P2_1/m", "share_of_atoms": 0.567, "formation_energy_eV_per_atom": -0.532, "structure_is_from": "Alexandria"}, {"formula": "Zr7Cu10", "space_group": "Cmce", "share_of_atoms": 0.283, "formation_energy_eV_per_atom": -0.183, "structure_is_from": "the Materials Project"}, {"formula": "Zr4RhCu", "space_group": "P4/nbm", "share_of_atoms": 0.15, "formation_energy_eV_per_atom": -0.377, "structure_is_from": "our own calculations"}], "energy_above_that_mixture_meV_per_atom": 64}, "structure": {"cell": {"a": 3.311, "c": 9.531}, "sites": [["Zr", "1a", 0, 0, 0], ["Zr", "2g", 0, 0, 0.3322], ["Rh", "1d", 0.5, 0.5, 0.5], ["Cu", "2h", 0.5, 0.5, 0.1712]], "relaxed_in": "r²SCAN", "before_relaxation": {"source": "a calculated one from the Alexandria database", "space_group": "P4/mmm", "cell": {"a": 3.337, "c": 9.561}, "sites": [["Zr", "1a", 0, 0, 0], ["Zr", "2g", 0, 0, 0.3324], ["Rh", "1d", 0.5, 0.5, 0.5], ["Cu", "2h", 0.5, 0.5, 0.1665]]}}, "notes_on_the_results": {"notes": ["The magnetic order is undecided, since the lowest states are too close to rank with confidence."]}, "run_times": {"relaxation_and_ground_state": ["The learned potential PET-MAD, first guess at the structure, which DFT may not use (6 atoms): 12 s on 4 vCPUs (AMD EPYC).", "r²SCAN single point, 9 runs: from 10 s (6 atoms, 100 k-points, spin-polarised) to 33 s (6 atoms, 864 k-points, spin-polarised) on 4 vCPUs (Intel Xeon), summing to 3.0 min.", "r²SCAN single point, 5 runs (spin-polarised): from 12 s (12 atoms, 216 k-points, light settings) to 41 s (24 atoms, 128 k-points, light settings) on 16 vCPUs (Intel Xeon), summing to 2.1 min.", "r²SCAN relaxation (6 atoms, 384 k-points, spin-polarised, 6 steps): 13 s on 16 vCPUs (Intel Xeon).", "r²SCAN single point, 2 runs (12 atoms, spin-polarised, light settings): 93 s (216 k-points) and 97 s (200 k-points) on 4 vCPUs (Intel Xeon).", "r²SCAN single point with band energies (6 atoms, 968 k-points, bands at 205 k-points, spin-polarised): 24 s on 16 vCPUs (Intel Xeon).", "Together these used 70 vCPU-minutes."]}}